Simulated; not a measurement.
{"formula": "Pd4Cu3In", "space_group": "P4/mmm", "property": "plasma frequency and Fermi velocity", "method": {"name": "r²SCAN", "program": "The DFT code and BoltzTraP2 26.3.1", "known_error": "In our tests on 28 metals, its plasma frequencies missed the measured ones by 13% in the median and were mostly too high, most of all in the magnets Fe and FeSn, at 1.7 and 2.6 times the measured."}, "notes": ["BoltzTraP2 interpolated the bands from 432 irreducible k-points. The sums over the Fermi surface are at 300 K, without spin–orbit coupling. The plasma frequency is Drude's, unscreened. All electrons are taken to have one mean free path λ, which isn't calculated. Correlations that make electrons heavier are left out."], "structure": {"cell": {"a": 4.22, "c": 6.381}, "sites": [["Pd", "4i", 0, 0.5, 0.2369], ["Cu", "1a", 0, 0, 0], ["Cu", "1b", 0, 0, 0.5], ["Cu", "1c", 0.5, 0.5, 0], ["In", "1d", 0.5, 0.5, 0.5]], "relaxed_in": "r²SCAN", "starting_structure": "a calculated one from the Alexandria database"}, "values": {"plasma_frequency_eV": 5.87, "rms_fermi_velocity_1e5_m_per_s": 8.69, "resistivity_times_mean_free_path_1e-16_ohm_m2": 12.7, "lowest_plasma_frequency_eV": 5.62, "highest_plasma_frequency_eV": 6.36, "resistivity_times_mean_free_path_along_best_axis_1e-16_ohm_m2": 10.4, "resistivity_times_mean_free_path_along_worst_axis_1e-16_ohm_m2": 14.2}, "ground_state": {"method": "r²SCAN", "program": "dft", "energy_above_hull_meV_per_atom": 3, "magnetic_order": "none"}, "notes_on_the_results": {"notes": ["The plasma frequency is 5.62 eV in the ab plane and 6.36 along c, with a root mean square of 5.87. On their own k-mesh, these sums have 0.25 states per eV and atom at the Fermi level.", "The resistivity times λ is 14.2 × 10⁻¹⁶ Ω m² in the ab plane and 10.4 along c, with a harmonic mean of 12.7."]}, "run_times": {"this_property": ["r²SCAN single point with band energies, 2 runs (8 atoms, 384 k-points): 17 s (bands at 75 k-points) and 19 s (bands at 168 k-points) on 4 vCPUs (AMD EPYC).", "r²SCAN single point with band energies, 3 runs (8 atoms, 384 k-points): from 9 s (bands at 432 k-points) to 14 s (bands at 320 k-points) on 16 vCPUs, summing to 35 s.", "BoltzTraP2, band interpolation and Boltzmann transport, 3 runs (8 atoms, 4 bands): from 7 s (168 irreducible k-points) to 10 s (75 irreducible k-points) on 4 vCPUs (AMD EPYC), summing to 25 s.", "Together these used 13 vCPU-minutes."]}}